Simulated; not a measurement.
{"formula": "NaEuAs2O7", "space_group": "C2", "property": "Bader charges", "method": {"name": "r²SCAN, with Bader's analysis of the density", "program": "our DFT code", "known_error": "In our tests on over 100 crystals, our DFT code's and VASP's mean charges of an element differed by 0.01 e in the median, and by about 0.3 e at most, in perchlorates, where our DFT code's match a calculation with all the electrons."}, "notes": ["A Bader charge is not an oxidation state: in a salt it's usually smaller, and in an alloy it also counts how the atoms share the space.", "Our own script averages the atoms' charges, and gives any maximum of the density on a bond between two like atoms of a non-metal or metalloid to those atoms.", "The remaining notes are on the crystal's structure and ground state.", "r²SCAN puts Eu's filled 4f levels too high, which narrows the gap of a compound of divalent Eu or closes it, and its volume can be 5% too small. It also binds trivalent Eu too weakly, by about 0.6 eV for each Eu atom beyond its usual error, in our test against measurement.", "Beside the open 4f shell of trivalent Ce, Eu or Yb, the gap in r²SCAN usually opens at the 4f levels, and was 4 to 8 times too narrow in our tests on five oxides.", "r²SCAN can choose the wrong magnetic order, or give one to a crystal that really has none."], "caution": "The crystal's structure or ground state is in some doubt; see the notes after the results.", "values": {"mean_charges_e": {"Na": 0.91, "Eu": 2.21, "As": 2.86, "O": -1.26}, "mean_basin_volumes_Å3": {"Na": 9.3, "Eu": 15.6, "As": 7.8, "O": 17.6}}, "structure": {"cell": {"a": 7.144, "b": 9.36, "c": 5.017, "beta": 102.62}, "sites": [["Na", "2a", 0, 0, 0], ["Eu", "2a", 0, 0.6159, 0], ["As", "4c", 0.213, 0.2902, 0.4159], ["O", "2b", 0, 0.2305, 0.5], ["O", "4c", 0.1281, 0.8036, 0.2871], ["O", "4c", 0.1828, 0.4452, 0.2497], ["O", "4c", 0.2519, 0.1539, 0.219]], "relaxed_in": "r²SCAN", "starting_structure": "a calculated one from the Alexandria database"}, "ground_state": {"method": "r²SCAN", "program": "our DFT code", "energy_above_hull_meV_per_atom": 27, "magnetic_order": "ferromagnetic", "kind_of_order_is_decided_in_this_method": false}, "notes_on_the_results": {"notes": ["The remaining notes are on the crystal's structure and ground state.", "Its Eu has a moment of about 6 μB, which marks it as trivalent, or nearly so. The real trivalent ion has no moment in its ground state, since its orbital moment, which is left out here, cancels its spin. r²SCAN also puts its one empty majority-spin 4f level at or just above the Fermi level, which closes any real gap or makes it far too narrow.", "The magnetic order is undecided, since the lowest states are too close to rank with confidence.", "The gap depends on the order: in r²SCAN and on the same k-points, another state, with opposed spins and no net moment, has a gap that is 0.08 eV wider."]}, "run_times": {"this_property": ["Our DFT code, r²SCAN single point with Bader charges (11 atoms, 288 k-points, spin-polarised): 31 s on 16 vCPUs (AMD EPYC)."]}}